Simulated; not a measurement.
{"formula": "Cu2HgSnSe3S", "space_group": "Cm", "property": "electric field gradients and quadrupole couplings", "method": {"name": "r²SCAN", "program": "dft", "known_error": "These runs use's own PAW data, which differ from the ground state's."}, "notes": ["The gradients are for atoms at rest. Vzz is the tensor's principal value of largest size. A coupling is the size of eQVzz/h, for the isotope's tabulated quadrupole moment Q (Stone, IAEA, INDC(NDS)-0833, 2021). A site's number counts its element's sites in the structure's order.", "Spin–orbit coupling is left out, which can move the gradients at and beside Hg and Sn. In our tests it moved some heavy elements' by next to nothing, and Bi's in Bi₂Se₃ by over half.", "We haven't compared a gradient at Hg with measurement, so the known error doesn't cover it.", "The remaining notes are on the crystal's structure and ground state.", "r²SCAN puts Cu's and Ag's filled d levels too high, so such a compound's gap is typically 0.6 to 1.1 eV too narrow, and can close."], "values": {"sites": {"Cu": {"Vzz_1e21_V_per_m2": -1.57, "asymmetry": 0.29, "isotope": "63Cu", "quadrupole_coupling_size_MHz": 8.35, "highest_NQR_line_MHz": 4.23}, "Hg": {"Vzz_1e21_V_per_m2": 1.87, "asymmetry": 0.08, "Vzz_axis": "at 30° to its shortest bond (to S)", "isotope": "201Hg", "quadrupole_coupling_size_MHz": 17.5, "highest_NQR_line_MHz": 8.78}, "Sn": {"Vzz_1e21_V_per_m2": -2.43, "asymmetry": 0.41}, "Se1": {"Vzz_1e21_V_per_m2": 22.0, "asymmetry": 0.57}, "Se2": {"Vzz_1e21_V_per_m2": 22.2, "asymmetry": 0.76}, "S": {"Vzz_1e21_V_per_m2": 9.16, "asymmetry": 0.52, "isotope": "33S", "quadrupole_coupling_size_MHz": 15.4, "highest_NQR_line_MHz": 8.02}}}, "structure": {"cell": {"a": 8.184, "b": 8.199, "c": 6.979, "beta": 125.59}, "sites": [["Cu", "4b", 0, 0.2355, 0], ["Hg", "2a", 0.4896, 0, 0.4817], ["Sn", "2a", 0.9986, 0, 0.4839], ["Se", "2a", 0.611, 0, 0.1989], ["Se", "4b", 0.1371, 0.243, 0.7716], ["S", "2a", 0.098, 0, 0.2106]], "relaxed_in": "r²SCAN", "starting_structure": "a calculated one from the Open Quantum Materials Database"}, "ground_state": {"method": "r²SCAN", "program": "dft", "energy_above_hull_meV_per_atom": 11, "magnetic_order": "none"}, "notes_on_the_results": {"notes": ["At Cu, Sn, Se1, Se2 and S, a coarser mesh of k-points may change the gradient by up to a quarter, or by 0.04 × 10²¹ V/m² where it is small."]}, "run_times": {"this_property": ["r²SCAN single point with electric field gradients (8 atoms, 2,000 k-points): 2.7 min on 16 vCPUs (Intel Xeon).", "r²SCAN single point with electric field gradients on a coarser k-mesh as a check (8 atoms, 972 k-points): 3.0 min on 4 vCPUs (Intel Xeon).", "Together these used 56 vCPU-minutes."]}}